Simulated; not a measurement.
{"formula": "ScHf3Ir2", "space_group": "Pmc2_1", "property": "relaxed structure and formation energy", "method": {"name": "r²SCAN", "program": "dft", "known_error": "On alloys and other crystals with few anions or none in our tests, it missed measured formation enthalpies by 0.05 eV per atom and volumes by 1.5% on average. Its competing phases and elements may have used any of our builds. Put on one zero, their energies agreed within 0.13 meV per atom in nine of ten, but about one magnetic run in fifty ended in another state."}, "notes": ["A learned potential took the relaxation's first steps, and DFT finished it. No distortion of lower symmetry was looked for, except any that an order of spins or orbitals brings, so the crystal may be unstable against one.", "The values with spin–orbit coupling rest on a further run, with no atom moved. All the others leave it out.", "The hull is built from a list of measured and predicted phases of these elements, in the same method. Most of those were relaxed by a learned potential and then loosely by DFT, which in a few left the potential's cell as it was.", "In our tests the cohesive energies of 22 transition metals missed by 0.4 eV per atom on average, and a compound carries its elements' errors in proportion.", "The states at the Fermi level are averaged over about 0.1 eV.", "A label such as Hf1 counts that element's sites, in the structure's order.", "The formation energy is relative to hcp Sc (ferromagnetic in r²SCAN, unlike the real metal; the moments lower that metal by about 40 meV per Sc atom), hcp Hf and fcc Ir.", "Our list of phases has no other structure of this formula, so none was compared."], "structure": {"cell": {"a": 4.5, "b": 8.074, "c": 6.591}, "sites": [["Sc", "2a", 0, 0.0744, 0], ["Hf", "2a", 0, 0.3283, 0.3639], ["Hf", "2b", 0.5, 0.1684, 0.6601], ["Hf", "2b", 0.5, 0.4251, 0.0195], ["Ir", "2a", 0, 0.3421, 0.7654], ["Ir", "2b", 0.5, 0.1648, 0.2607]], "relaxed_in": "r²SCAN", "before_relaxation": {"source": "a calculated one from the Alexandria database", "space_group": "Pmc2_1", "cell": {"a": 4.489, "b": 8.124, "c": 6.615}, "sites": [["Sc", "2a", 0, 0.0736, 0], ["Hf", "2a", 0, 0.3284, 0.3627], ["Hf", "2b", 0.5, 0.1685, 0.6606], ["Hf", "2b", 0.5, 0.4247, 0.0189], ["Ir", "2a", 0, 0.3424, 0.7654], ["Ir", "2b", 0.5, 0.164, 0.2595]]}}, "values": {"formation_energy_eV_per_atom": -0.844, "energy_above_hull_meV_per_atom": 0, "cohesive_energy_eV_per_atom": 7.07, "band_gap_eV": 0.0, "states_at_fermi_level_per_eV_per_atom": 0.77, "unenhanced_sommerfeld_coefficient_mJ_per_K2_per_mol_of_atoms": 1.82, "density_g_per_cm3": 13.38, "volume_Å3_per_atom": 19.95, "magnetic_order": "none", "formation_energy_with_spin_orbit_eV_per_atom": -0.853, "band_gap_with_spin_orbit_eV": 0.0, "states_at_fermi_level_with_spin_orbit_per_eV_per_atom": 0.74, "dimensions_of_bonding": 3, "is_polar": true, "nearest_neighbours_Å": {"Hf–Ir": 2.63, "Sc–Ir": 2.66}, "neighbours": {"Sc": "5 Ir (1 at 2.66, 2 at 2.92 and 2 at 3.36 Å), 8 Hf at 3.16 to 3.62 Å and 2 Sc at 3.51 Å", "Hf1": "4 Ir (1 at 2.65, 2 at 2.70 and 1 at 2.74 Å), 2 Sc at 3.16 and 3.37 Å and 6 Hf (2 at 3.18, 2 at 3.25 and 2 at 3.29 Å)", "Hf2": "4 Ir (1 at 2.63, 2 at 2.74 and 1 at 2.77 Å), 4 Hf (1 at 3.15, 2 at 3.25 and 1 at 3.41 Å) and 4 Sc (2 at 3.17 and 2 at 3.26 Å)", "Hf3": "5 Ir (1 at 2.64, 2 at 2.88 and 2 at 3.35 Å), 8 Hf at 3.15 to 3.51 Å and 2 Sc at 3.62 Å", "Ir1": "8 Hf (6 at 2.65 to 2.88 and 2 at 3.35 Å) and 1 Sc at 2.66 Å", "Ir2": "5 Hf at 2.63 to 2.77 Å and 4 Sc (2 at 2.92 and 2 at 3.36 Å)"}, "lowest_mixture_of_other_formulas": [{"formula": "Hf2Ir", "space_group": "Pnma", "share_of_atoms": 0.5, "formation_energy_eV_per_atom": -0.812, "structure_is_from": "OQMD"}, {"formula": "ScHfIr", "space_group": "Pnma", "share_of_atoms": 0.5, "formation_energy_eV_per_atom": -0.871, "structure_is_by_analogy": true}], "energy_above_that_mixture_meV_per_atom": -2}, "notes_on_the_results": {"notes": ["The relaxed crystal is itself among the listed phases, one from Alexandria.", "No lower state came from starting with parallel spins."]}, "run_times": {"relaxation_and_ground_state": ["The learned potential PET-MAD, first guess at the structure, which DFT may not use (12 atoms): 21 s on 4 vCPUs (AMD EPYC).", "r²SCAN single point, 5 runs (12 atoms): from 24 s (144 k-points, light settings) to 55 s (360 k-points) on 4 vCPUs (AMD EPYC), summing to 3.5 min.", "r²SCAN relaxation (12 atoms, 168 k-points, 7 steps): 28 s on 16 vCPUs (AMD EPYC).", "r²SCAN single point with band energies (12 atoms, 200 k-points, bands at 176 k-points): 32 s on 16 vCPUs (AMD EPYC).", "r²SCAN single point with density of states (12 atoms, 108 k-points, 864-point k-mesh for the density of states): 21 s on 16 vCPUs (AMD EPYC).", "r²SCAN+SOC single point with density of states (12 atoms, 108 k-points, 864-point k-mesh for the density of states): 91 s on 16 vCPUs (AMD EPYC).", "Together these used 61 vCPU-minutes."]}}